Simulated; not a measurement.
{"formula": "C2H7N11", "space_group": "P-1", "property": "Bader charges", "method": {"name": "r²SCAN+rVV10, with Bader's analysis of the density", "program": "our DFT code", "known_error": "In our tests on over 100 crystals, our DFT code's and VASP's mean charges of an element differed by 0.01 e in the median, and by about 0.3 e at most, in perchlorates, where our DFT code's match a calculation with all the electrons."}, "notes": ["Sites are numbered by element in the order of the structure's list, and are given only where an element's atoms differ by 0.05 e or more.", "A Bader charge is not an oxidation state: in a salt it's usually smaller, and in an alloy it also counts how the atoms share the space.", "Our own script averages the atoms' charges, and gives any maximum of the density on a bond between two like atoms of a non-metal or metalloid to those atoms.", "The remaining notes are on the crystal's structure and ground state.", "In a crystal of molecules, the gap in r²SCAN+rVV10 was typically 35 to 45% narrower than by G₀W₀ in our tests."], "structure": {"cell": {"a": 9.727, "b": 9.523, "c": 9.682, "alpha": 73.39, "beta": 74.93, "gamma": 63.59}, "sites": [["C", "2i", 0.0525, 0.2811, 0.4752], ["C", "2i", 0.1239, 0.8044, 0.7505], ["C", "2i", 0.1993, 0.7064, 0.1267], ["C", "2i", 0.4172, 0.1151, 0.1213], ["H", "2i", 0.0122, 0.9694, 0.3395], ["H", "2i", 0.0263, 0.6518, 0.8789], ["H", "2i", 0.0553, 0.5925, 0.2377], ["H", "2i", 0.113, 0.0867, 0.2288], ["H", "2i", 0.1321, 0.207, 0.9136], ["H", "2i", 0.1409, 0.1398, 0.771], ["H", "2i", 0.119, 0.9372, 0.0125], ["H", "2i", 0.2295, 0.5742, 0.8555], ["H", "2i", 0.2471, 0.935, 0.6295], ["H", "2i", 0.3214, 0.8365, 0.0139], ["H", "2i", 0.3158, 0.4784, 0.2316], ["H", "2i", 0.4308, 0.5856, 0.1345], ["H", "2i", 0.4504, 0.7412, 0.7722], ["H", "2i", 0.4668, 0.6787, 0.6249], ["N", "2i", 0.0104, 0.0745, 0.2765], ["N", "2i", 0.0621, 0.6942, 0.1687], ["N", "2i", 0.0734, 0.172, 0.8662], ["N", "2i", 0.0917, 0.389, 0.3715], ["N", "2i", 0.0952, 0.7177, 0.4713], ["N", "2i", 0.127, 0.6647, 0.8314], ["N", "2i", 0.1754, 0.1596, 0.5288], ["N", "2i", 0.2069, 0.5997, 0.517], ["N", "2i", 0.2119, 0.8389, 0.045], ["N", "2i", 0.2192, 0.2913, 0.0315], ["N", "2i", 0.2472, 0.3292, 0.3616], ["N", "2i", 0.2554, 0.8257, 0.6926], ["N", "2i", 0.2681, 0.1504, 0.125], ["N", "2i", 0.2973, 0.1942, 0.4541], ["N", "2i", 0.3202, 0.5017, 0.548], ["N", "2i", 0.3253, 0.5814, 0.1692], ["N", "2i", 0.3346, 0.3358, 0.9746], ["N", "2i", 0.3982, 0.7021, 0.7218], ["N", "2i", 0.4134, 0.8069, 0.37], ["N", "2i", 0.4627, 0.2259, 0.0299], ["N", "2i", 0.4583, 0.8937, 0.2881], ["N", "2i", 0.4799, 0.0202, 0.7991]], "relaxed_in": "r²SCAN+rVV10", "starting_structure": "a measured one from the Crystallography Open Database"}, "values": {"mean_charges_e": {"C": 1.69, "H": 0.47, "N": -0.61}, "charges_of_unlike_sites_e": {"C1": 1.53, "C2": 1.83, "C3": 1.84, "C4": 1.54, "H1": 0.47, "H2": 0.48, "H3": 0.5, "H4": 0.52, "H5": 0.43, "H6": 0.41, "H7": 0.49, "H8": 0.51, "H9": 0.5, "H10": 0.51, "H11": 0.51, "H12": 0.48, "H13": 0.41, "H14": 0.41, "N1": -1.34, "N2": -0.95, "N3": -0.74, "N4": -0.77, "N5": -0.5, "N6": -1.32, "N7": -0.77, "N8": -0.15, "N9": -1.35, "N10": -0.19, "N11": -0.19, "N12": -0.94, "N13": -0.78, "N14": -0.13, "N15": 0.15, "N16": -1.33, "N17": -0.15, "N18": -0.7, "N19": 0.15, "N20": -0.78, "N21": -0.15, "N22": -0.47}, "mean_basin_volumes_Å3": {"C": 4.7, "H": 3.0, "N": 14.3}}, "ground_state": {"method": "r²SCAN+rVV10", "program": "our DFT code", "energy_above_hull_meV_per_atom": 270, "magnetic_order": "none"}, "notes_on_the_results": {"notes": ["The remaining notes are on the crystal's structure and ground state.", "Its volume ends 6% smaller than in the measured structure from which it began. The calculation leaves out thermal and zero-point expansion."]}, "run_times": {"this_property": ["Our DFT code, r²SCAN+rVV10 single point with Bader charges (80 atoms, 4×4×4 k-mesh): 52 s on 16 vCPUs (AMD EPYC)."]}}